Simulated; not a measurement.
{"series": "Scattering at the faces of NiAl (CsCl type), with about 4 O atoms on each nm², laid at random and annealed", "what_changes": "the face", "about": "These values are gathered from the members' own records, and the series may have further members that aren't given here. A pair of members is compared in the methods that have both. The methods disagree on it if two put it in opposite orders, each by more than any stated margin, and it's otherwise too close to tell if one is within that margin. Signs are counted likewise. A percentage is null where the mean size is within the margin. Agreement between methods doesn't show that they're right.", "quantities": [{"quantity": "drift_lost", "methods_and_checks": ["Plane-wave PAW DFT in the DFT code gave the probabilities with which the face reflects each Bloch state at the Fermi level of a half-infinite crystal into each other one. Boltzmann's equation then gave what that costs a current along the face, with the crystal's own band velocities and one mean free path for all states. Nothing is fitted. Structures were relaxed in r²SCAN (with rVV10 under a sheet), in cells about 1 nm wide, but for steps and ordered layers. A learned potential first relaxed any defects and roughness, and annealed or melted any cover that was laid at random, which may have ordered. All methods share those structures. Faces and their endings were chosen by their geometry, and not by their energies. drift_lost is 0 for a face that keeps every electron's velocity along it, and 1 for a diffuse one, and it passes 1 where electrons are turned back. One minus it is the specularity that gives a thick film the same resistivity under Fuchs' boundary condition on this crystal's own Fermi surface. That isn't the one that the free-electron formula would fit, nor the share that keeps its wavevector. The added resistivity times the thickness is for one such face on a film that is much thicker than the mean free path, and doesn't depend on that path. Both are means over the current's directions in the face, unless one is named. A point defect's cross-section is the rise in drift_lost over the flat bare face's, times the area for each defect. The atoms are frozen. Left out are roughness on scales beyond the cell, any conduction by surface states or by a covering layer itself, collisions while an electron lingers at the face, and a thin film's own quantised bands. This method missed its lab check. The main method differed from 14 measured rises in resistivity of thin single-crystal films, of 6 elemental metals, by a factor of 1.8 on average (all too low), with a guessed roughness or cover and the other face diffuse. In the one magnet it was over fourfold too low. It differed from 12 measured effects of covering or roughening a face by a factor of 2.0 on average, and on differences between one metal's covers did hardly better than predicting none. Nearly all of those measurements are from one laboratory. No compound has a firm check. Earlier calculations of scattering at faces missed too. For adsorbates in eight small cells, a cutoff of 570 eV, a thicker slab and a denser self-consistent mesh each moved drift_lost by at most 1.5%, four times the summed k-points by at most 3% (but one bare face's by 7%), and a deeper and finer relaxation by at most 6%. Cells 1.5 times as wide moved it by at most 3% for four rough faces and by +13% for an oxidised one, and raised four lone adsorbates' cross-sections by 0 to 23%. A smearing of 0.2 eV can itself change a face's reflections. Quantum wave packets, in tight-binding models fitted to DFT, were run on wide unrelaxed films 4 to 10 nm thick, with a lifetime of 15 fs. Their rise over the bulk's resistivity was the following multiple of this model's for the same finite film: 1.07 to 1.4 for rough Cu(111) and Cu(100), 1.4 to 1.6 for rough Rh(111), 1.6 to 2.4 for rough Mo(100), 0.8 to 0.9 for flat Cu(111), 1.2 to 1.3 for flat Rh(111), and 1.6 to 1.9 for flat Mo(100). On flat Cu(100) they gave a rise of 2 to 4%, where this model gives under 0.5%."], "members": [{"member": "NiAl(100), ending in Al", "r²SCAN": 0.78, "PBEsol": 0.763, "LAK": 0.782}, {"member": "NiAl(110)", "note": "Its two samples' drift_lost differs by 0.08.", "r²SCAN": 0.837, "PBEsol": 0.822, "LAK": 0.84}], "agreement": {"margin": 0.02, "all methods": {"on_each_member's_sign": {"agree": 2, "disagree": 0}, "on_each_pair's_order": {"agree": 1, "disagree": 0}}, "PBEsol against r²SCAN": {"on_each_member's_sign": {"agree": 2, "disagree": 0}, "on_each_pair's_order": {"agree": 1, "disagree": 0}, "mean_difference": -0.016, "mean_absolute_difference_as_percent_of_the_mean_size": 2.0, "mean_absolute_difference_in_changes_between_members_as_percent_of_their_mean_size": 3.5}, "LAK against r²SCAN": {"on_each_member's_sign": {"agree": 2, "disagree": 0}, "on_each_pair's_order": {"agree": 1, "disagree": 0}, "mean_difference": 0.0025, "mean_absolute_difference_as_percent_of_the_mean_size": 0.3, "mean_absolute_difference_in_changes_between_members_as_percent_of_their_mean_size": 1.8}}}, {"quantity": "one face's added resistivity times the film's thickness, in µΩ cm nm", "methods_and_checks": ["Plane-wave PAW DFT in the DFT code gave the probabilities with which the face reflects each Bloch state at the Fermi level of a half-infinite crystal into each other one. Boltzmann's equation then gave what that costs a current along the face, with the crystal's own band velocities and one mean free path for all states. Nothing is fitted. Structures were relaxed in r²SCAN (with rVV10 under a sheet), in cells about 1 nm wide, but for steps and ordered layers. A learned potential first relaxed any defects and roughness, and annealed or melted any cover that was laid at random, which may have ordered. All methods share those structures. Faces and their endings were chosen by their geometry, and not by their energies. drift_lost is 0 for a face that keeps every electron's velocity along it, and 1 for a diffuse one, and it passes 1 where electrons are turned back. One minus it is the specularity that gives a thick film the same resistivity under Fuchs' boundary condition on this crystal's own Fermi surface. That isn't the one that the free-electron formula would fit, nor the share that keeps its wavevector. The added resistivity times the thickness is for one such face on a film that is much thicker than the mean free path, and doesn't depend on that path. Both are means over the current's directions in the face, unless one is named. A point defect's cross-section is the rise in drift_lost over the flat bare face's, times the area for each defect. The atoms are frozen. Left out are roughness on scales beyond the cell, any conduction by surface states or by a covering layer itself, collisions while an electron lingers at the face, and a thin film's own quantised bands. This method missed its lab check. The main method differed from 14 measured rises in resistivity of thin single-crystal films, of 6 elemental metals, by a factor of 1.8 on average (all too low), with a guessed roughness or cover and the other face diffuse. In the one magnet it was over fourfold too low. It differed from 12 measured effects of covering or roughening a face by a factor of 2.0 on average, and on differences between one metal's covers did hardly better than predicting none. Nearly all of those measurements are from one laboratory. No compound has a firm check. Earlier calculations of scattering at faces missed too. For adsorbates in eight small cells, a cutoff of 570 eV, a thicker slab and a denser self-consistent mesh each moved drift_lost by at most 1.5%, four times the summed k-points by at most 3% (but one bare face's by 7%), and a deeper and finer relaxation by at most 6%. Cells 1.5 times as wide moved it by at most 3% for four rough faces and by +13% for an oxidised one, and raised four lone adsorbates' cross-sections by 0 to 23%. A smearing of 0.2 eV can itself change a face's reflections. Quantum wave packets, in tight-binding models fitted to DFT, were run on wide unrelaxed films 4 to 10 nm thick, with a lifetime of 15 fs. Their rise over the bulk's resistivity was the following multiple of this model's for the same finite film: 1.07 to 1.4 for rough Cu(111) and Cu(100), 1.4 to 1.6 for rough Rh(111), 1.6 to 2.4 for rough Mo(100), 0.8 to 0.9 for flat Cu(111), 1.2 to 1.3 for flat Rh(111), and 1.6 to 1.9 for flat Mo(100). On flat Cu(100) they gave a rise of 2 to 4%, where this model gives under 0.5%."], "members": [{"member": "NiAl(100), ending in Al", "r²SCAN": 8.87, "PBEsol": 8.74, "LAK": 8.82}, {"member": "NiAl(110)", "note": "Its two samples' drift_lost differs by 0.08.", "r²SCAN": 11.58, "PBEsol": 11.32, "LAK": 11.69}], "agreement": {"margin": 0.3, "all methods": {"on_each_member's_sign": {"agree": 2, "disagree": 0}, "on_each_pair's_order": {"agree": 1, "disagree": 0}}, "PBEsol against r²SCAN": {"on_each_member's_sign": {"agree": 2, "disagree": 0}, "on_each_pair's_order": {"agree": 1, "disagree": 0}, "mean_difference": -0.195, "mean_absolute_difference_as_percent_of_the_mean_size": 1.9, "mean_absolute_difference_in_changes_between_members_as_percent_of_their_mean_size": 4.8}, "LAK against r²SCAN": {"on_each_member's_sign": {"agree": 2, "disagree": 0}, "on_each_pair's_order": {"agree": 1, "disagree": 0}, "mean_difference": 0.03, "mean_absolute_difference_as_percent_of_the_mean_size": 0.8, "mean_absolute_difference_in_changes_between_members_as_percent_of_their_mean_size": 5.9}}}]}